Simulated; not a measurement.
{"formula": "PrNdCl6", "space_group": "P-6", "property": "band gap", "method": {"name": "HSE06, without phonons or spin–orbit coupling", "program": "our DFT code"}, "notes": ["Real 4f levels can lie within the gap, and absorb light below it.", "The remaining notes are on the crystal's structure and ground state.", "Pr and Nd are calculated as trivalent, with their 4f electrons held in the core, so those moments and levels are left out. Their PAW files are pslibrary's, regenerated with an added f projector that was set by agreement with VASP."], "values": {"band_gap_eV": 5.62, "gap_type": "indirect, but nearly direct", "valence_top_at": "M", "conduction_bottom_at": "Γ", "least_direct_gap_eV": 5.64, "least_direct_gap_at": "Γ"}, "structure": {"cell": {"a": 7.404, "c": 4.279}, "sites": [["Pr", "1a", 0, 0, 0], ["Nd", "1d", "1/3", "2/3", 0.5], ["Cl", "3j", 0.054, 0.4204, 0], ["Cl", "3k", 0.2818, 0.2495, 0.5]], "relaxed_in": "r²SCAN+rVV10", "starting_structure": "a calculated one from the Open Quantum Materials Database"}, "ground_state": {"method": "r²SCAN+rVV10", "program": "our DFT code", "energy_above_hull_meV_per_atom": 1, "band_gap_eV": 4.8, "magnetic_order_without_4f_moments": "none"}, "notes_on_the_results": {"on_the_method": {"known_error": "In our tests on ten ionic halides to which it gave 4 to 6 eV, HSE06 was 1.1 to 2.6 eV narrower than the measured band gap."}}, "run_times": {"this_property": ["Our DFT code, HSE06 single point with band energies (8 atoms, 45 k-points, bands at 5 k-points): 79 s on 16 vCPUs (Intel Xeon)."]}}